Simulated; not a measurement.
{"formula": "Ti8S3", "space_group": "C2/m", "property": "surface energy and work function", "of": {"face": "(2 0 -1)", "terminations": ["TiS, with Ti at 0.37 Å beneath it as cut", "S, with TiS at 0.53 Å beneath it as cut"]}, "method": {"name": "r²SCAN on a slab", "program": "dft", "known_error": "In our r²SCAN tests on four faces of Fe and Ni, work functions were 0.25 to 1.0 eV too low, and Fe's mean surface energy matched measurement; other magnets' are untested."}, "notes": ["The slab was started in the crystal's magnetic order, and no other was tried at the face.", "The surface stress is rough: in our test on one face of a metal, it went from 0.8 to 1.9 N/m with the mesh and the thickness.", "The moments are sizes, for each element's outermost atoms, however deep those lie. Each is within a sphere whose radius is about 0.4 of its atom's shortest bond, so a change in that bond at the face changes the value by that alone.", "The cut breaks 27.8 Ti–Ti (2.76 to 3.37 Å) and 24.1 Ti–S (2.43 to 2.56 Å) bonds per nm², for the two new faces together.", "The slab's two sides differ, so its energy and stress are their means, and any pair of numbers is in the order of the terminations.", "The slab is bare and stoichiometric. A learned potential (PET-OMat) chose its cut and starting positions, from which r²SCAN relaxed it, with its middle held. A reconstruction may have been missed, and no other thickness was tried.", "The remaining notes are on the crystal's structure and ground state.", "r²SCAN can give a metal moments that are too large, or that the real one lacks, and can choose the wrong order."], "caution": "The crystal's structure or ground state is in some doubt; see the notes after the results.", "structure": {"cell": {"a": 24.967, "b": 3.317, "c": 19.18, "beta": 122.84}, "sites": [["Ti", "4i", 0.0092, 0, 0.4119], ["Ti", "4i", 0.0111, 0, 0.9256], ["Ti", "4i", 0.0602, 0, 0.7807], ["Ti", "4i", 0.1527, 0, 0.7017], ["Ti", "4i", 0.1632, 0, 0.3445], ["Ti", "4i", 0.2001, 0, 0.9684], ["Ti", "4i", 0.2345, 0, 0.5405], ["Ti", "4i", 0.2821, 0, 0.8929], ["Ti", "4i", 0.2957, 0, 0.3726], ["Ti", "4i", 0.3042, 0, 0.75], ["Ti", "4i", 0.3291, 0, 0.1618], ["Ti", "4i", 0.3781, 0, 0.5689], ["Ti", "4i", 0.4051, 0, 0.0851], ["Ti", "4i", 0.4213, 0, 0.9288], ["Ti", "4i", 0.4315, 0, 0.4444], ["Ti", "4i", 0.4496, 0, 0.7777], ["S", "4i", 0.0542, 0, 0.3231], ["S", "4i", 0.107, 0, 0.1847], ["S", "4i", 0.1289, 0, 0.5324], ["S", "4i", 0.1302, 0, 0.0284], ["S", "4i", 0.257, 0, 0.2206], ["S", "4i", 0.4277, 0, 0.3092]], "relaxed_in": "r²SCAN", "starting_structure": "a measured one from the Crystallography Open Database", "slab": {"atoms": 44, "thickness_A": 12.4, "surface_cell": {"a": 3.32, "b": 16.33, "gamma": 84.2}}}, "values": {"mean_surface_energy_J_per_m2": 1.6, "work_function_eV": [3.7, 4.07], "mean_tensile_surface_stress_averaged_over_directions_N_per_m": 1.3, "outer_atoms_move_out_from_slab_middle_A": [{"Ti": 0.02, "S": -0.02}, {"S": 0.05}], "moment_within_spheres_of_topmost_atoms_μB": [{"Ti": 0.94}, {"Ti": 0.75}], "their_moment_within_spheres_in_the_crystal_μB": [{"Ti": 0.09}, {"Ti": 0.16}]}, "ground_state": {"method": "r²SCAN", "program": "dft", "energy_above_hull_meV_per_atom": 9, "magnetic_order": "ferrimagnetic", "kind_of_order_is_decided_in_this_method": false}, "notes_on_the_results": {"notes": ["Another cut of this face gives 1.54 J/m², as the mean of its two sides.", "The remaining notes are on the crystal's structure and ground state.", "The magnetic order is undecided, since the lowest states are too close to rank with confidence."]}, "run_times": {"this_property": ["The learned potential PET-OMat, first guess at the structure, which DFT may not use (44 atoms): 7 s on 4 vCPUs (AMD EPYC).", "The learned potential PET-OMat, screening and relaxations of candidate slabs, 4 runs: from 2.4 min (at most 96 atoms, 1 face) to 6.1 min (at most 96 atoms, 9 faces) on 16 vCPUs (AMD EPYC), summing to 16 min.", "r²SCAN relaxation in a fixed cell, 6 runs (44 atoms, spin-polarised, cell with vacuum): from 5.8 min (33 k-points, 5 steps) to 13 min (33 k-points, 8 steps) on 16 vCPUs (AMD EPYC), summing to 50 min.", "r²SCAN single point, 9 runs (44 atoms, spin-polarised): from 4.6 min (51 k-points, cell with vacuum) to 11 min (425 k-points) on 16 vCPUs (AMD EPYC), summing to 66 min.", "Together these used 35 vCPU-hours.", "These runs were for 6 cuts of its faces together."]}}